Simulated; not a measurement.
{"formula": "PuSe2", "space_group": "P4/nmm", "property": "electric field gradients and quadrupole couplings", "method": {"name": "r²SCAN", "program": "dft", "known_error": "In our tests on 74 crystals, none a known magnet or with a U, 83 quadrupole couplings lay typically 10% from the measured ones, but small ones can be far off, and in four salts with nearly degenerate d orbitals Fe's Mössbauer splittings were mostly 1.6 to 3 times too large."}, "notes": ["The gradients are for atoms at rest. Vzz is the tensor's principal value of largest size. A site's number counts its element's sites in the structure's order.", "Spin–orbit coupling is left out, which can move the gradients at and beside Pu. In our tests it moved some heavy elements' by next to nothing, and Bi's in Bi₂Se₃ by over half.", "The gradients are those of the magnetic state, whose order, uneven filling of the orbitals or slight distortion can give a site a gradient or an asymmetry that the structure's symmetry forbids. Where it makes a site's atoms differ, the largest is given.", "The remaining notes are on the crystal's structure and ground state.", "A real form can lie above another if it is made at high pressure or temperature. DFT can also misrank two forms, as r²SCAN puts rutile above anatase, and hcp Co above bcc.", "A partly filled 5f shell has several states in r²SCAN, and a calculation can end in one that is up to 0.1 eV per atom above the lowest, with another gap and another ranking of the magnetic orders.", "r²SCAN puts the filled 5f levels of plutonium too high and the empty ones too low, which can close a gap, and then makes its magnetic order unreliable.", "r²SCAN can give a metal moments that are too large, or that the real one lacks, and can choose the wrong order."], "caution": "The crystal's structure or ground state is in some doubt; see the notes after the results.", "structure": {"origin_choice": 2, "cell": {"a": 4.135, "c": 8.397}, "sites": [["Pu", "2c", 0.25, 0.25, 0.2752], ["Se", "2a", 0.75, 0.25, 0], ["Se", "2c", 0.25, 0.25, 0.6379]], "relaxed_in": "r²SCAN", "starting_structure": "a calculated one from the Materials Project"}, "values": {"sites": {"Pu": {"Vzz_1e21_V_per_m2": null}, "Se1": {"Vzz_1e21_V_per_m2": -23.8, "asymmetry": 0.0, "Vzz_axis": "along c"}, "Se2": {"Vzz_1e21_V_per_m2": -4.03, "asymmetry": 0.0, "Vzz_axis": "along c (towards a neighbouring Pu)"}}}, "ground_state": {"method": "r²SCAN", "program": "dft", "energy_above_hull_meV_per_atom": 13, "magnetic_order": "ferromagnetic"}, "notes_on_the_results": {"notes": ["In 10²¹ V/m², Vzz comes out as +4.06 (asymmetry 0.00) at Pu. That isn't given as a value, since the f shell may be partly filled, and this calculation can't be relied on for which of its orbitals are filled.", "By Löwdin's projections, Se1's p orbital along the axis of Vzz holds 1.55 electrons, and the two across it 1.31 each on average; Se2's p orbital along the axis of Vzz holds 1.53 electrons, and the two across it 1.49 each on average. These counts move charge from anions to cations, so they compare only between sites with like neighbours, and to about 0.03 electron. In our tests such counts followed large changes of a gradient, but not always those of about 10%.", "The remaining notes are on the crystal's structure and ground state.", "The crystal lies 13 meV per atom above another structure of this formula, one built by analogy with a form of NdSe₂, in space group P2_1/c.", "The ground state's moments on plutonium are the spins alone, without the orbital moments that spin–orbit coupling brings. The real moments on plutonium, and their order, may be quite different, or they may vanish.", "Spin–orbit coupling takes the ground state's density of states at the Fermi level from 0.62 to 0.44 per eV per atom. So large a change may come from a sharp peak, and is then unreliable."]}, "run_times": {"this_property": ["r²SCAN single point with electric field gradients, 2 runs (6 atoms, spin-polarised): 18 s (1,280 k-points) and 39 s (2,744 k-points) on 16 vCPUs (AMD EPYC).", "r²SCAN single point (6 atoms, 576 k-points, spin-polarised): 35 s on 4 vCPUs (AMD EPYC).", "Together these used 18 vCPU-minutes."]}}